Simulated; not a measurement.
{"formula": "NaBaSeF", "space_group": "P4/nmm", "property": "spin–orbit splittings at the band edges", "method": {"name": "r²SCAN with spin–orbit coupling", "program": "dft", "known_error": "In our tests on 11 semiconductors with no atom heavier than tellurium, r²SCAN's split-off energies were typically 5% under the measured ones (in Carrier and Wei, arXiv:cond-mat/0403409), while its gaps are usually too narrow, and its spin splittings have had only one test against measurement (Sakano et al., arXiv:1205.3005)."}, "notes": ["The bands, and so the gap, were made self-consistent with spin–orbit coupling, with no atom moved.", "The crystal has an inversion, which with time reversal keeps every level twofold, so no band's spins are split.", "The remaining notes are on the crystal's structure and ground state.", "The gap in r²SCAN+rVV10 is typically 20 to 30% too narrow, by our tests."], "structure": {"origin_choice": 2, "cell": {"a": 4.418, "c": 9.77}, "sites": [["Na", "2a", 0.75, 0.25, 0], ["Ba", "2c", 0.25, 0.25, 0.3519], ["Se", "2c", 0.25, 0.25, 0.8133], ["F", "2b", 0.75, 0.25, 0.5]], "relaxed_in": "r²SCAN+rVV10", "starting_structure": "a calculated one, made by putting other elements into a structure from the Materials Project or the Crystallography Open Database and relaxing it with the learned potential PET-OMat"}, "values": {"r²SCAN_gap_without_the_coupling_eV": 3.52, "r²SCAN_gap_with_the_coupling_eV": 3.4, "valence_top_at": "Γ", "conduction_bottom_at": "Γ", "valence_spin_splitting_meV": 0, "valence_spin_splitting_coefficient_α_eV_Å": 0, "conduction_spin_splitting_meV": 0, "conduction_spin_splitting_coefficient_α_eV_Å": 0}, "ground_state": {"method": "r²SCAN+rVV10", "program": "dft", "energy_above_hull_meV_per_atom": 35, "magnetic_order": "none"}, "notes_on_the_results": {"notes": ["Without the coupling, neither edge is a threefold level that lies clear of the other bands, so no split-off energy is given."]}, "run_times": {"this_property": ["r²SCAN single point, 2 runs (8 atoms): 7 s (75 k-points) and 9 s (196 k-points) on 4 vCPUs (Intel Xeon).", "r²SCAN single point with band energies, 2 runs (8 atoms, 75 k-points): 4 s (bands at 3 k-points) and 18 s (bands at 58 k-points) on 4 vCPUs (Intel Xeon).", "r²SCAN+SOC single point with band energies (8 atoms, 75 k-points, with a search for the band edges over many further k-points): 8 s on 16 vCPUs (Intel Xeon).", "Together these used 4.7 vCPU-minutes."]}}